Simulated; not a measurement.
{"formula": "TiRu3Be8", "space_group": "P3m1", "property": "electric field gradients and quadrupole couplings", "method": {"name": "r²SCAN", "program": "dft", "known_error": "In our tests on 74 crystals, 83 quadrupole couplings of various elements lay typically 10% from the measured ones, and within 25% four times in five, though small ones can be far off."}, "notes": ["The gradients are for atoms at rest. Vzz is the tensor's principal value of largest size. A coupling is the size of eQVzz/h, for the isotope's tabulated quadrupole moment Q (Stone, IAEA, INDC(NDS)-0833, 2021). A site's number counts its element's sites in the structure's order."], "caution": "Some of these results are doubtful; see the notes after them.", "values": {"sites": {"Ti": {"Vzz_1e21_V_per_m2": -1.58, "asymmetry": 0.0, "Vzz_axis": "along c (towards a neighbouring Ru)", "isotope": "49Ti", "quadrupole_coupling_size_MHz": 9.42, "highest_NQR_line_MHz": 2.02}, "Ru1": {"Vzz_1e21_V_per_m2": -1.31, "asymmetry": 0.0, "isotope": "101Ru", "quadrupole_coupling_size_MHz": 14.5, "highest_NQR_line_MHz": 4.36}, "Ru2": {"Vzz_1e21_V_per_m2": -5.27, "asymmetry": 0.0, "isotope": "101Ru", "quadrupole_coupling_size_MHz": 58.6, "highest_NQR_line_MHz": 17.6}, "Ru3": {"Vzz_1e21_V_per_m2": -0.05, "asymmetry": 0.0, "isotope": "101Ru", "quadrupole_coupling_size_MHz": 0.571, "highest_NQR_line_MHz": 0.171}, "Be1": {"Vzz_1e21_V_per_m2": 0.01}, "Be2": {"Vzz_1e21_V_per_m2": 0.1, "asymmetry": 0.0, "isotope": "9Be", "quadrupole_coupling_size_MHz": 0.133, "highest_NQR_line_MHz": 0.066}, "Be3": {"Vzz_1e21_V_per_m2": 0.05, "asymmetry": 0.39, "isotope": "9Be", "quadrupole_coupling_size_MHz": 0.069, "highest_NQR_line_MHz": 0.035}, "Be4": {"Vzz_1e21_V_per_m2": -0.06, "asymmetry": 0.8, "isotope": "9Be", "quadrupole_coupling_size_MHz": 0.075, "highest_NQR_line_MHz": 0.041}}}, "structure": {"cell": {"a": 4.34, "c": 7.11}, "sites": [["Ti", "1a", 0, 0, 0], ["Ru", "1a", 0, 0, 0.363], ["Ru", "1b", "1/3", "2/3", 0.4972], ["Ru", "1b", "1/3", "2/3", 0.8778], ["Be", "1c", "2/3", "1/3", 0.4335], ["Be", "1c", "2/3", "1/3", 0.931], ["Be", "3d", 0.4961, 0.5039, 0.1924], ["Be", "3d", 0.8347, 0.1653, 0.6775]], "relaxed_in": "r²SCAN", "starting_structure": "a calculated one from the Alexandria database"}, "ground_state": {"method": "r²SCAN", "program": "dft", "energy_above_hull_meV_per_atom": 43, "magnetic_order": "none"}, "notes_on_the_results": {"notes": ["At Ru1, Ru2, Ru3, Be1, Be2, Be3 and Be4, a coarser mesh of k-points may change the gradient by up to a quarter, or by 0.04 × 10²¹ V/m² where it is small.", "At Be1 the asymmetry comes out as 0.00, and 9Be's coupling and highest NQR line as 0.016 and 0.008 MHz. Only Vzz is given as a value, and it shows only that the gradient is near zero, since in a metal so small a one may be mostly the k-mesh's noise.", "Where the asymmetry is near 1, Vzz's sign and axis say little."]}, "run_times": {"this_property": ["r²SCAN single point with electric field gradients (12 atoms, 1,944 k-points): 16 s on 16 vCPUs (Intel Xeon).", "r²SCAN single point with electric field gradients (12 atoms, 972 k-points): 36 s on 4 vCPUs (Intel Xeon).", "Together these used 6.7 vCPU-minutes."]}}